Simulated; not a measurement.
{"formula": "AgCuZnSnSe4", "space_group": "I-4", "property": "point defect", "of": {"defect": "Mg on Cu's site"}, "method": {"name": "HSE06 supercell at one k-point, with the atoms held where r²SCAN+rVV10 left them after a search in PBEsol, and corrected for its size", "program": "VASP 6.6.1, with our DFT code for the band gap and the permittivities, and pydefect 0.10.1 for the correction", "known_error": "Twenty donors' levels were 0.13 eV from measured ones on average, but the eight deeper than 0.1 eV were 0.3 off and the worst 1.2."}, "notes": ["Charges from +1 to −1 were calculated, in a supercell of 48 atoms whose images lie 10.8 Å apart. There, at one mean-value k-point, away from Γ, VASP relaxed eight defect structures with PBEsol, and then, with r²SCAN+rVV10, the best at each charge that the defect held. A relaxation stops, often at its first step in the second functional, once it is predicted to gain under 4 meV more in the first or 8 meV in the second, and that gain is counted. One that runs out of steps may have up to 50 meV left. The size correction (after Kumagai and Oba) uses a static permittivity of 12.4 to 12.9 by axis, from our DFT code's perturbation theory with r²SCAN. That functional gives this crystal a direct gap of only 0.13 eV, so the permittivity is a rough one, from a coarse k-mesh that avoids the points of high symmetry.", "A shallow level's depth isn't the hybrid's own, since the model takes its mass and permittivity from the study in r²SCAN.", "The remaining notes are on the crystal's structure and ground state.", "r²SCAN+rVV10 puts Cu's and Ag's filled d levels too high, so such a compound's gap is typically 0.6 to 1.1 eV too narrow, and can close."], "caution": "Some of these results are doubtful; see the notes after them.", "structure": {"cell": {"a": 5.804, "c": 11.531}, "sites": [["Ag", "2a", 0, 0, 0], ["Cu", "2c", 0, 0.5, 0.25], ["Zn", "2b", 0, 0, 0.5], ["Sn", "2d", 0, 0.5, 0.75], ["Se", "8g", 0.2257, 0.2497, 0.3727]], "relaxed_in": "r²SCAN+rVV10", "starting_structure": "a calculated one from the Open Quantum Materials Database"}, "values": {"host_band_gap_eV": 0.79, "stable_charges": [1, 0], "transition_levels": [{"charges": "+1/0", "above_valence_band_eV": 0.79, "below_conduction_band_eV": 0.0, "kind": "shallow donor"}]}, "ground_state": {"method": "r²SCAN+rVV10", "program": "our DFT code", "energy_above_hull_meV_per_atom": 21, "magnetic_order": "none"}, "notes_on_the_results": {"notes": ["VASP then ran HSE06 on two of the defect's structures and on the perfect cell, with the atoms held. Those are the states that were stable in r²SCAN or might become so, and the hybrid hasn't tested any other charge. The valence-band top is the perfect cell's highest level, moved by r²SCAN's step from its k-point to the true top, and the gap of 0.8 eV is HSE06's by our DFT code. These values leave out spin–orbit coupling, which narrows the ground state's gap by 0.04 eV.", "As the Fermi level rises through the gap, the defect's charge goes from +1 to 0. (+1/0) is shallow: no deeper state of its electron was found, and a hydrogen-like model with a calculated band mass of 0.082 free-electron masses binds it by under 0.01 eV. No negative state was found to be stable in the gap.", "Counting from the valence-band top, the study from r²SCAN+rVV10's energies, in the same gap, has (+1/0) shallow, under 0.01 eV from the conduction-band bottom by a hydrogen-like model.", "At a charge of +1, it has 4 Se at 2.55 Å, where Cu had 4 Se at 2.41 Å.", "In HSE06 some of the charge is in a band at a charge of 0, so that state is left out.", "At a charge of −1 the extra electrons spread widely from each of the search's usual starting structures that settled in PBEsol, whose conduction band lies too low. So three distorted starting structures were relaxed again at a k-point where that band lies 0.38 eV higher. None gave a settled structure with those electrons localised in the gap. A DX centre isn't ruled out.", "These further numbers aren't settled. A state at a charge of 0 isn't counted, since some of the charge is in a band. If it is counted, then by HSE06's own states, at +1 and 0, (+1/0) lies 0.60 eV inside the conduction band. The energy of so spread an electron depends on the cell. At its one k-point, the perfect crystal's lowest empty level lies 0.75 eV above the conduction-band bottom, and the electron gains up to 0.11 eV by exchange with itself.", "With so narrow a gap in r²SCAN the bands are far from parabolic, so the band mass is rough, and so is a shallow level's depth. Only the nearest neighbours are listed, so longer bonds may be left out."]}, "run_times": {"this_property": ["Our DFT code, r²SCAN single point, 2 runs (8 atoms): 15 s (200 k-points) and 30 s (4×4×4 k-mesh) on 4 vCPUs.", "Our DFT code, r²SCAN single point with band energies, 4 runs (8 atoms): from 11 s (5×5×5 k-mesh, bands at 4 k-points) to 27 s (128 k-points, bands at 97 k-points) on 4 vCPUs (Intel Xeon 6975P-C), summing to 64 s.", "Our DFT code, HSE06 single point with band energies, 2 runs (8 atoms, 75 k-points): 46 s (bands at 3 k-points) and 68 s (bands at 1 k-point) on 16 vCPUs (AMD EPYC).", "Our DFT code, HSE06 single point (8 atoms, 75 k-points): 39 s on 16 vCPUs (AMD EPYC).", "Our DFT code, r²SCAN DFPT permittivity and Born charges with their ground state (8 atoms, 4×4×4 k-mesh): 11 min on 4 vCPUs (Intel Xeon 6975P-C).", "Our DFT code, r²SCAN DFPT Γ-point phonons with their ground state (8 atoms, 4×4×4 k-mesh): 23 min on 4 vCPUs (AMD EPYC 9R45).", "pydefect, finite-size charge corrections, 8 runs: 2 to 3 s each on 4 vCPUs (AMD EPYC), summing to 19 s.", "Its runs, timed or not, include those on the perfect crystal, and the semilocal search for the defect's structures."]}}